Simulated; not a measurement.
{"formula": "Ca2MgRuO6", "space_group": "C2/m", "property": "Mössbauer parameters", "of": {"nucleus": "99Ru"}, "method": {"name": "r²SCAN", "program": "dft", "known_error": "In our tests its isomer shifts missed 11 measured ones by 0.06 mm/s on average, of a range of 1.9."}, "notes": ["The parameters are for atoms at rest. Velocities are for the γ ray of 89.4 keV. The coupling is eQVzz, for the excited level's tabulated quadrupole moment Q of +231 mb (Stone, IAEA, INDC(NDS)-0833, 2021).", "The hyperfine field rests on the calculated magnetic order, leaves out its orbital and dipolar parts, which can be as large, and isn't given as a value. In our tests on two oxides, with parallel spins, it was 0.9 and 2.9 times the measured one.", "The isomer shift is against Ru metal, from the density at the nucleus by a straight line that is fitted to the measured shifts of 11 sites. Four of those are complex ions, which we calculated in salts of our own choice. We haven't compared this nucleus's calculated couplings with measured ones.", "The gradients are those of the magnetic state, whose order, uneven filling of the orbitals or slight distortion can give a site a gradient or an asymmetry that the structure's symmetry forbids.", "The gradient at Ru depends on how its open d shell is filled, which spin–orbit coupling, left out here, can change. In our tests on four salts of Fe with nearly degenerate d orbitals, the splittings were mostly 1.6 to 3 times too large.", "The remaining notes are on the crystal's structure and ground state.", "Without a U, r²SCAN can turn an insulating oxide or halide with moments into a metal.", "r²SCAN can give a metal moments that are too large, or that the real one lacks, and can choose the wrong order."], "caution": "The crystal's structure or ground state is in some doubt; see the notes after the results.", "structure": {"cell": {"a": 9.355, "b": 5.443, "c": 5.477, "beta": 125.27}, "sites": [["Ca", "4i", 0.2494, 0, 0.7339], ["Mg", "2a", 0, 0, 0], ["Ru", "2d", 0, 0.5, 0.5], ["O", "4i", 0.2604, 0, 0.1675], ["O", "8j", 0.0511, 0.2552, 0.3108]], "relaxed_in": "r²SCAN", "starting_structure": "a calculated one from the Alexandria database"}, "values": {"sites": {"Ru": {"isomer_shift_mm_per_s": 0.34, "quadrupole_coupling_mm_per_s": -0.22, "Vzz_1e21_V_per_m2": -2.8, "asymmetry": 0.23, "Vzz_axis": "at 62° to its shortest bond (to O)", "contact_hyperfine_field_T": null}}}, "ground_state": {"method": "r²SCAN", "program": "dft", "energy_above_hull_meV_per_atom": 19, "magnetic_order": "ferromagnetic"}, "notes_on_the_results": {"notes": ["At Ru the calculation gives a contact hyperfine field of −36.3 T, counted as positive along the crystal's net spin moment.", "By Löwdin's projections, Ru's d orbitals hold 5.89 electrons, and dxy + dx²−y² − (dxz + dyz)/2 − dz² is −0.03, with z along the axis of Vzz. These counts move charge from anions to cations, so they compare only between sites with like neighbours, and to about 0.03 electron. A positive imbalance makes Vzz more positive, but uneven p orbitals, which aren't counted, often outweigh it.", "The remaining notes are on the crystal's structure and ground state.", "The crystal lies 19 meV per atom above another structure of this formula, one from Alexandria in space group P2_1/c.", "The ground state leaves out spin–orbit coupling, which is strong on Ru, and can change or remove the moments, and with them the order and any gap."]}, "run_times": {"this_property": ["r²SCAN single point with electric field gradients, 2 runs (10 atoms, spin-polarised): 62 s (12×12×12 k-mesh) and 2.1 min (15×15×15 k-mesh) on 16 vCPUs (AMD EPYC).", "r²SCAN single point (10 atoms, 972 k-points, spin-polarised): 54 s on 16 vCPUs (AMD EPYC).", "Together these used 65 vCPU-minutes."]}}